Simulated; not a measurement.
{"formula": "YAl3N4", "space_group": "Cm", "property": "a dopant's or impurity's charge states, levels and formation energy", "of": {"defect": "interstitial K"}, "series": ["Guests between the atoms in YAl3N4 (Cm)", "K between the atoms in different crystals"], "results": {"r²SCAN": {"method": {"name": "r²SCAN supercell at one k-point, searched from several starting structures in PBEsol, corrected for its size, and set against HSE06's band edges, with the energies of the states that are stable or nearly so from a larger supercell of 144 atoms", "program": "VASP 6.6.1 for the supercells and the alignment of the band edges, and our DFT code for the host's permittivities, gap in HSE06 and competing phases, with our own scripts for the search, the relaxations and the size correction", "known_error": "As it's run here, against 10 measured levels of interstitials (all in Si or Ge), this method was 0.08 eV off on average, or 7% of the gap (18% at worst), where guessing mid-gap is 27% off. Any that it didn't find in the gap (2) count as at its edge. That passed our mark. The tests of the method as it's run here weren't blind: the calculation, and our rules for which values count, were refined after results on those cases had been seen, though nothing was fitted to them. Formation energies were checked only for 8 interstitial 3d metals in Si, and were 0.43 eV (16%) from measured ones on average, and mostly too low.", "formation_energies": "They are VASP's, all raised by 0.03 eV, which is our DFT code's difference from it on single points at a charge of +1, each with its own elements. That is because VASP's PAW files here are lighter."}, "values": {"host_band_gap_in_HSE06_eV": 3.71, "stable_charges": [1, 0], "further_charges_may_be_stable": true, "transition_levels": [{"charges": "+1/0", "above_valence_band_eV": null, "below_conduction_band_eV": null}], "formation_energy_with_fermi_level_at_valence_band_top_eV": {"+1": 1.12, "0": null, "-1": 8.29, "-2": 12.26}, "formation_energy_with_fermi_level_in_mid_gap_eV": 2.98, "growth_for_these_energies": {"favours_the_defect": "most", "chemical_potentials_from_elements_at_0_K_eV": {"K": 0.0}, "in_equilibrium_with": ["elemental K"]}, "unpaired_electrons": {"+1": 0, "0": 1}}, "bader_charges": {"method": "Bader's partition of r²SCAN's density in our DFT code, on VASP's structures and spins, in units of e. They are usually much smaller than formal charges.", "by_the_cell's_charge": {"+1": {"guest": 0.66, "nearest_neighbours": [{"element": "Y", "count": 1, "mean_charge": 1.93, "in_the_perfect_crystal": 1.93}, {"element": "Al", "count": 3, "mean_charge": 2.48, "in_the_perfect_crystal": 2.48}, {"element": "N", "count": 6, "mean_charge": -2.3, "in_the_perfect_crystal": -2.33}]}}}, "second_code": {"method": "Our DFT code repeated the stable states in r²SCAN as single points on VASP's structures and spins, with its own PAW files and its own energies of the elements. It then searched each for a lower electronic state, with the spin free and the atoms held. The structures, the band edges, any change in a larger supercell and any hydrogen-like estimate are taken from the first calculation, so those aren't checked. For a localised carrier only the closed shell at its structure was repeated, since its energy is taken from that.", "formation_energy_from_the_elements_in_mid_gap": {"VASP_eV": 2.94, "dft_eV": 2.98, "difference_as_percent": 1.1}, "search_by_charge": {"+1": "It found no state more than 0.05 eV lower."}}}, "HSE06": {"method": {"name": "HSE06 supercell at one k-point, with the atoms relaxed from where r²SCAN left them after a search in PBEsol, and corrected for its size, with r²SCAN's changes of energy in a larger supercell of 144 atoms", "program": "Our DFT code, after the semilocal runs in VASP 6.6.1, with our own scripts for the search, the relaxations and the size correction", "known_error": "As it's run here, against 9 measured levels of interstitials (all in Si or Ge), this method was 0.13 eV off on average, or 12% of the gap (28% at worst), where guessing mid-gap is 26% off. Any that it didn't find in the gap (2) count as at its edge. That missed our pass mark, since it lacked over a fifth of the levels. It gave no value for 1 more. The tests of the method as it's run here weren't blind: the calculation, and our rules for which values count, were refined after results on those cases had been seen, though nothing was fitted to them."}, "values": {"stable_charges": null, "transition_levels": null}}, "DD-RSH-CAM": {"method": {"name": "DD-RSH-CAM supercell at one k-point, with the atoms relaxed from where r²SCAN left them after a search in PBEsol, and corrected for its size, with r²SCAN's changes of energy in a larger supercell of 144 atoms", "program": "Our DFT code, after the semilocal runs in VASP 6.6.1, with our own scripts for the search, the relaxations and the size correction", "known_error": "As it's run here, against 9 measured levels of interstitials (all in Si or Ge), this method was 0.23 eV off on average, or 20% of the gap (54% at worst), and mostly too high, where guessing mid-gap is 26% off. Any that it didn't find in the gap (2) count as at its edge. That missed our pass mark, since it lacked over a fifth of the levels. It gave no value for 1 more. The tests of the method as it's run here weren't blind: the calculation, and our rules for which values count, were refined after results on those cases had been seen, though nothing was fitted to them."}, "values": {"stable_charges": null, "transition_levels": null}}}, "agreement": "This defect has settled charges or levels only in r²SCAN, so no other functional confirms them.", "formation_energy_from_the_elements_in_mid_gap": {"about": "The guest comes from its element at 0 K, and any atom that it replaces returns to its own, so no compound limits their chemical potentials. The Fermi level is in the middle of HSE06's gap, and each method has its own lowest charge there. The elements have r²SCAN's structures and magnetic orders in each method, but for weak moments and moves worth under 0.05 eV, and any change that r²SCAN found in a larger supercell is added in each. Unless it's noted otherwise, the r²SCAN and rev-vdW-DF2 values are VASP's, shifted by our DFT code's difference from it on single points in r²SCAN. The HSE06 value comes from the same code and supercells as its levels, with no dispersion forces. The rev-vdW-DF2 value comes from single points in VASP on r²SCAN's structures and spins, at each charge within 0.5 eV of the lowest in r²SCAN. HSE06's and rev-vdW-DF2's formation energies haven't been checked against measurements.", "r²SCAN": {"program": "VASP, shifted towards our DFT code", "charge": 1, "energy_eV": 2.98}, "HSE06": {"no_value": "It isn't settled in this method."}, "rev-vdW-DF2": {"program": "VASP, shifted towards our DFT code", "charge": 1, "energy_eV": 3.36}, "agreement": {"on_the_sign": "they agree", "spread_eV": 0.38}}, "explaining_quantities": {"about": "These are for the first supercell, and the charges that came out stable, except those whose energy is only an estimate. Each functional relaxes from the last one's structure, and stops once it's predicted to gain under 8 meV more (16 in r²SCAN, after its first step), so distances may be a few hundredths of an Å off its own minimum, or still the last one's. One k-point can split bonds that should be equal, by as much as 6% for a soft centre in a narrow gap, and so a splitting of that size doesn't show a real distortion. A guest's move off its site may be false too. Orbitals are Kohn–Sham ones at the supercell's one k-point, which misses the band edges, and count from that functional's own valence-band top with no correction for the cell's charge, so they aren't transition levels. The nearest atoms needn't all be bonded.", "host_band_edges_on_r²SCAN's_structure_with_the_mean_potentials_aligned": {"r²SCAN": {"valence_band_top_eV": 0.0, "conduction_band_bottom_eV": 2.99}, "HSE06": {"valence_band_top_eV": -0.67, "conduction_band_bottom_eV": 3.04}}, "host_static_permittivity_in_r²SCAN_principal_values": [9.7, 9.8, 11.6], "r²SCAN": {"moments_and_shares": "within VASP's atomic spheres", "by_charge": {"+1": {"nearest_atoms_Å": {"N": [2.43, 2.44, 2.45, 2.68, 2.79, 2.8], "Al": [2.65, 2.75, 2.75, 3.0, 3.0], "Y": [2.65]}, "largest_move_of_a_host_atom_Å": 1.22, "the_cell's_moment_μB": 0, "highest_filled_orbital": {"eV": 0.14, "percent_on_the_guest": 1}, "lowest_empty_orbital": {"eV": 3.56, "percent_on_the_guest": 3}}, "0": {"is_settled": false, "nearest_atoms_Å": {"N": [2.42, 2.46, 2.46, 2.74, 2.77, 2.88], "Y": [2.6], "Al": [2.66, 2.76, 2.76, 2.93]}, "largest_move_of_a_host_atom_Å": 1.26, "percent_of_the_trapped_carrier_on_the_guest": 5}}}}, "structure": {"host": {"relaxed_in": "r²SCAN", "relaxed_by": "our DFT code", "cell": {"a": 11.845, "b": 3.271, "c": 5.736, "beta": 118.34}, "sites": [["Y", "2a", 0, 0, 0], ["Al", "2a", 0.2359, 0, 0.8852], ["Al", "2a", 0.4979, 0, 0.4855], ["Al", "2a", 0.7508, 0, 0.414], ["N", "2a", 0.053, 0, 0.6809], ["N", "2a", 0.3036, 0, 0.2896], ["N", "2a", 0.5731, 0, 0.2669], ["N", "2a", 0.7878, 0, 0.784]], "starting_structure": "an ordered model of a disordered alloy, made by putting other elements into a structure from the Materials Project or the Crystallography Open Database and relaxing it with the learned potential PET-OMat"}, "defect_in_r²SCAN": {"supercell_vectors_Å": [[0.0, -9.812, 0.0], [9.133, 0.0, 5.029], [-8.634, -4.906, 5.067]], "the_16_nearest_atoms_from_the_guest_by_charge_Å": {"+1": [["N", -1.76, 1.6, -0.48], ["N", -1.77, -1.61, -0.49], ["N", 1.13, -0.01, 2.17], ["Al", -2.63, 0.0, 0.32], ["Y", 2.08, -0.01, -1.65], ["N", 0.0, 0.0, -2.68], ["Al", 1.65, -1.66, 1.46], ["Al", 1.65, 1.65, 1.46], ["N", 2.3, 1.57, -0.22], ["N", 2.3, -1.58, -0.22], ["Al", -1.01, 1.64, -2.3], ["Al", -1.01, -1.64, -2.3], ["Y", -0.77, -0.01, 3.28], ["N", -2.8, 0.0, 2.2], ["N", 0.93, 3.29, 1.92], ["N", 0.93, -3.31, 1.92]], "0, not settled": [["N", -1.79, 1.57, -0.45], ["N", 1.13, -0.01, 2.18], ["N", -1.78, -1.64, -0.47], ["Y", 1.98, 0.04, -1.69], ["Al", -2.64, -0.04, 0.34], ["N", -0.08, -0.12, -2.74], ["Al", 1.63, -1.67, 1.47], ["Al", 1.7, 1.62, 1.45], ["N", 2.27, -1.57, -0.21], ["N", 2.42, 1.54, -0.18], ["Al", -0.92, 1.61, -2.27], ["Al", -1.04, -1.7, -2.3], ["Y", -0.77, -0.03, 3.28], ["N", -2.8, -0.03, 2.22], ["N", 0.94, 3.26, 1.93], ["Y", 1.78, 3.14, -1.51]]}}}, "notes": {"on all the methods": ["Charges from +1 to −2 were calculated, in a supercell of 72 atoms whose images lie 9.8 Å apart. There, at one mean-value k-point, away from Γ, VASP relaxed 163 defect structures with PBEsol, and then, with r²SCAN, the best at each charge that the defect held. A relaxation stops, often at its first step in the second functional, once it is predicted to gain under 4 meV more in the first or 8 meV in the second (16 after its first step), and that gain is counted. One that runs out of steps may have up to 50 meV left. The size correction (after Kumagai and Oba) uses a static permittivity of 9.7 to 11.6 by axis. Of the structures in PBEsol, 96 began from random places, at charges of +1, 0, −1 and −2, and 18 of these came to no usable end. An earlier best structure at each such charge was also relaxed further in PBEsol, towards a tolerance of 0.2 meV. Where PBEsol left other forms near the best there, the lowest few were relaxed in r²SCAN too. Last, four in PBEsol began from the best structure of a nearby charge. That stage found no clearly lower state that is counted. Since the first supercell's size can decide between close structures, five more of them, at charges of +1, 0, −1 and −2, were relaxed in r²SCAN in a larger one too. So was one that came of relaxing a winner's structure at a nearby charge in the first supercell, at a charge of 0. For the charge 0 such a structure lies 0.37 eV (10% of HSE06's gap) below the earlier choice there, and 0.62 eV above it in the first supercell. It takes that one's place in both cells. For the charge −1 such a structure lies 0.56 eV (15% of HSE06's gap) below the earlier choice there, and 0.93 eV above it in the first supercell. It takes that one's place in both cells. For the charge −2 such a structure lies 0.88 eV (24% of HSE06's gap) below the earlier choice there, and 1.47 eV above it in the first supercell. It takes that one's place in both cells. A structure that was replaced didn't go on to the hybrids, in which it could be the lower.", "Only its likeliest places and some random ones were calculated, so a lower one may have been missed.", "A guest that takes a host atom's site, and leaves that atom between the others, can count as this defect too, but the search often misses such forms. The values aren't compared with those of the two as separate defects, which may cost less.", "Every value leaves out spin–orbit coupling, which in r²SCAN hardly changes the host's gap.", "The host was relaxed with its symmetry kept. On a coarser k-mesh that both codes took, VASP's gap with the supercell's PAW files differs from our DFT code's in HSE06 by −0.021 eV (−0.6%), and in DD-RSH-CAM by −0.032 eV (−0.8%).", "DD-RSH-CAM's share of exact exchange comes from the electronic permittivity in r²SCAN, and wasn't made self-consistent. Fitted to the screening in the random-phase approximation on r²SCAN's bands, its inverse range is 1.39 Å⁻¹.", "The search can still miss a lower structure. In 91 settled defects of a random sample, twelve further random starting structures at each charge that they held lowered the least energy at some Fermi level by over 0.1 eV in 11, in r²SCAN's first supercell. The median of those falls was 0.4 eV (17% of the gap), and the largest 1.9 eV. Counting unstable charges too, 27 of 424 states fell by over 0.1 eV. This record's search had one more round than was tested there, and how often that still misses a structure wasn't measured.", "To scale any error here, 0.1 eV is 2.7% of this crystal's gap in HSE06. The tests and other runs of ours that the methods' notes cite mostly used earlier builds of the programs."], "on r²SCAN": ["Aligned by the mean electrostatic potential, HSE06's valence-band top lies 0.67 eV below r²SCAN's, and its conduction-band bottom 0.05 eV above r²SCAN's, whose gap is 2.99 eV with the supercell's settings. Unless it is said below, a deep level stays put while those edges move, so its depth changes by that edge's shift.", "With r²SCAN, VASP also relaxed the states that are stable or nearly so in a larger supercell, of 144 atoms whose images lie 12.4 Å apart, and corrected them likewise. That changed their energies by +0.55 eV at +1, +0.53 eV at 0, +0.37 eV at 0 with the electron trapped, +0.42 eV at −1 and +0.36 eV at −2. The results include those changes, while the structures and the relaxation that follows a capture are the first cell's. Any other charge takes the change of the nearest one that was repeated without a trapped carrier, or of that one's earlier structure where the larger cell chose another. Counting from the valence-band top, and with the structures that the larger cell chose, the first cell alone gave (+1/0) at 3.55 eV. Not all of that is settled. A still larger cell might move (+1/0) and the formation energy by up to as much again, either way.", "It isn't known whether the defect can turn negative.", "At a charge of +1, it has 6 N at 2.43 to 2.80 Å, 1 Y at 2.65 Å and 3 Al at 2.65 to 2.75 Å, and 2 Al atoms have moved 1.2 Å away from it. At a charge of 0 the defect has the localised electron. 32% of its orbital is on one Y, with 26% on another Y nearby. The first Y's 5 bonds to N, of 2.11 to 3.11 Å, change by between −0.01 and +0.16 Å.", "At a charge of −1 it or the atoms near it can rearrange, but the best such structure that was found misses being stable by 0.10 eV where it comes nearest: it has 6 N at 2.46 to 2.98 Å and 3 Al at 2.74 to 2.95 Å, and one Al atom has moved 2.2 Å away from it.", "The following capture's numbers are only for information, and aren't settled, since the energy of one of its two charges isn't. At a charge of 0 the defect can capture a hole from the valence-band top, which frees 3.37 eV. The atoms then move, by 2.1 amu^½ Å in mass-weighted distance, and give 0.76 eV to phonons, so the emission peaks at 2.60 eV. Of that relaxation, 0.19 eV is the correction for the cell's size, mostly for the ions' polarisation beyond it. The motion and its forces are only those within the cell. By the forces that set off that motion, the phonons' mean energy is 66 meV, and so the Huang–Rhys factor is 12. That makes the band 0.53 eV wide at half its height in the cold, and 0.57 eV at 300 K. The two states' parabolas cross 2.2 eV up, which is the classical barrier to capture without light. Any error in HSE06's gap passes into these energies.", "At a charge of +1, −1 and −2 at least one starting structure didn't settle, or moved atoms too far out for this cell, and is left out.", "At a charge of 0 the electron is loosely trapped. In our tests such ones came out up to 1.1 eV deeper than in HSE06, so that charge's energy and levels aren't settled.", "These numbers aren't settled, and are only for information. With the Fermi level at the valence-band top, the formation energy came out at 4.49 eV at a charge of 0. A localised carrier's energy is from an orbital of the distorted cell without it, and moves with its band edge from r²SCAN to HSE06. Counted from the valence-band top, the runs put the level (+1/0) at 3.37 eV.", "HSE06 often makes so wide a gap too narrow, by a few tenths of an eV or, in the widest, by over 2 eV, so levels may lie further from one edge or both than is given, and one just inside the true gap may be missed. The edges' error also passes into the formation energies of charged states, and of those with a shallow or localised carrier.", "The search was cut short on the side of more negative charges, so one that isn't counted may be stable near the conduction band.", "The chemical potentials rest on energies at 0 K in r²SCAN, by our DFT code, of the elements, the host and any competing phases, each relaxed within its symmetry and searched for lower magnetic states in small cells. Those phases were picked from lists of known and predicted crystals by earlier calculations and learned potentials' estimates, so one may have been missed. Unmeasured cells that seem to be only the host with a little of the guest weren't counted.", "At a charge of +1 and 0 the larger supercell changed the energy by far more than is usual, so the two cells may have relaxed to different structures, and the energies and levels there are less sure.", "Only the nearest neighbours are listed, so longer bonds may be left out."], "on HSE06": ["Our DFT code then relaxed the perfect cell and five of the defect's structures in HSE06, on the same lattice. The perfect cell's atoms moved by up to 0.01 Å, which gained 0.02 eV, and the defect's structures were given the same moves beforehand. The valence-band top and the gap of 3.73 eV are HSE06's by our DFT code for the crystal's own cell, whose atoms were relaxed likewise, but on a k-mesh and with its symmetry kept. That widened the gap by 0.02 eV.", "At each structure's end our DFT code searched for a lower electronic state, with the net spin free. The atoms were held in that search, so it can miss a state that is lower only once they have moved. For the states that count it found none more than 0.03 eV lower.", "With r²SCAN, VASP also relaxed the states that are stable or nearly so in a larger supercell, of 144 atoms whose images lie 12.4 Å apart, and corrected them likewise. That changed their energies by +0.55 eV at +1, +0.37 eV at 0, +0.42 eV at −1 and +0.36 eV at −2. HSE06 wasn't run in that cell, and its energies at those charges are given the same changes. A still larger cell might move a level by up to as much again, either way. Any other charge takes the change of the nearest one that was repeated without a trapped carrier, or of that one's earlier structure where the larger cell chose another. Where its own electron is spread and not trapped, that state takes the change of the one without it.", "Its levels in HSE06 aren't settled, since not every run finished soundly.", "Counting from the valence-band top, the study from r²SCAN's energies, in HSE06's gap of 3.71 eV on r²SCAN's structure, has (+1/0) at 3.37 eV. That study's energy at a charge of 0 isn't plain r²SCAN's, whose self-interaction tends to spread a carrier. The trapped electron's energy is taken from its orbital, as calculated in the same structure without that carrier. Not all of that study's levels are settled.", "These further numbers aren't settled. States at a charge of 0 and −2 aren't counted, since in the hybrid even the atoms far from the defect moved a long way. If they are counted, then by HSE06's own states, at +1, 0, −1 and −2, (+1/0) lies 0.87 eV below the conduction-band bottom, and the uncounted state at a charge of −2 misses being stable by 0.11 eV.", "At a charge of +1 the larger supercell changed the energy by far more than is usual, so the two cells may have relaxed to different structures, and the energies and levels there are less sure."], "on DD-RSH-CAM": ["Our DFT code then relaxed the perfect cell and five of the defect's structures in DD-RSH-CAM, on the same lattice. The perfect cell's atoms moved by up to 0.01 Å, which gained 0.03 eV, and the defect's structures were given the same moves beforehand. The valence-band top and the gap of 4.26 eV are DD-RSH-CAM's by our DFT code for the crystal's own cell, whose atoms were relaxed likewise, but on a k-mesh and with its symmetry kept. That widened the gap by 0.04 eV. DD-RSH-CAM's share of exact exchange falls from 100% at short range to 20% at long range, which is the inverse of the crystal's electronic permittivity, and is half way between at 0.3 Å.", "At each structure's end our DFT code searched for a lower electronic state, with the net spin free. The atoms were held in that search, so it can miss a state that is lower only once they have moved. For the states that count it found none more than 0.03 eV lower.", "With r²SCAN, VASP also relaxed the states that are stable or nearly so in a larger supercell, of 144 atoms whose images lie 12.4 Å apart, and corrected them likewise. That changed their energies by +0.55 eV at +1, +0.37 eV at 0, +0.42 eV at −1 and +0.36 eV at −2. DD-RSH-CAM wasn't run in that cell, and its energies at those charges are given the same changes. A still larger cell might move a level by up to as much again, either way. Any other charge takes the change of the nearest one that was repeated without a trapped carrier, or of that one's earlier structure where the larger cell chose another. Where its own electron is spread and not trapped, that state takes the change of the one without it.", "Its levels in DD-RSH-CAM aren't settled, since not every run finished soundly.", "Counting from the valence-band top, the study from r²SCAN's energies, in HSE06's gap of 3.7 eV, has (+1/0) at 3.37 eV. That puts (+1/0) 0.34 eV below HSE06's conduction-band bottom. That study's energy at a charge of 0 isn't plain r²SCAN's, whose self-interaction tends to spread a carrier. The trapped electron's energy is taken from its orbital, as calculated in the same structure without that carrier. Not all of that study's levels are settled.", "These further numbers aren't settled. States at a charge of 0 and −2 aren't counted, since in the hybrid even the atoms far from the defect moved a long way. If they are counted, then by DD-RSH-CAM's own states, at +1, 0, −1 and −2, (+1/0) lies 1.16 eV below the conduction-band bottom, and the uncounted state at a charge of −2 misses being stable by 0.14 eV.", "At a charge of +1 the larger supercell changed the energy by far more than is usual, so the two cells may have relaxed to different structures, and the energies and levels there are less sure."]}, "run_times": ["HSE06 single point, with a search for lower states, in our DFT code (72 atoms): 175 s on 8 vCPUs (AMD EPYC).", "HSE06 relaxation, with a search for lower states, in our DFT code, 6 runs (72 to 73 atoms): 117 to 3,315 s each on 8 vCPUs (AMD EPYC, Intel Xeon).", "HSE06 band edges of the host in our DFT code (8 atoms): 15 s on 16 vCPUs (AMD EPYC).", "HSE06 relaxation of the host's own cell in our DFT code (8 atoms): 34 s on 8 vCPUs (AMD EPYC).", "HSE06 band edges of the host in our DFT code (8 atoms): 35 s on 8 vCPUs (Intel Xeon).", "DD-RSH-CAM single point, with a search for lower states, in our DFT code (72 atoms): 261 s on 8 vCPUs (AMD EPYC).", "DD-RSH-CAM relaxation, with a search for lower states, in our DFT code, 6 runs (72 to 73 atoms): 179 to 1,634 s each on 8 vCPUs (AMD EPYC).", "DD-RSH-CAM band edges of the host in our DFT code (8 atoms): 25 s on 16 vCPUs (AMD EPYC).", "DD-RSH-CAM relaxation of the host's own cell in our DFT code (8 atoms): 42 s on 8 vCPUs (AMD EPYC).", "DD-RSH-CAM band edges of the host in our DFT code (8 atoms): 39 s on 8 vCPUs (AMD EPYC).", "r²SCAN single point, with a search for lower states, in our DFT code, 3 runs (72 to 73 atoms): 29 to 79 s each on 8 vCPUs (AMD EPYC, Intel Xeon).", "r²SCAN single point of a reference in our DFT code (1 atoms): 5 s on 8 vCPUs (AMD EPYC)."]}